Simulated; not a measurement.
{"formula": "CsZn4Sb3O12", "space_group": "R3", "property": "relaxed structure and formation energy", "method": {"name": "r²SCAN", "program": "dft", "known_error": "On oxides and halides in our tests, it missed measured formation enthalpies by 0.07 eV per atom and volumes by 1% on average. Its competing phases and elements may have used any of our builds. Put on one zero, their energies agreed within 0.13 meV per atom in nine of ten, but about one magnetic run in fifty ended in another state."}, "notes": ["A learned potential took the relaxation's first steps, and DFT finished it. No distortion of lower symmetry was looked for, except any that an order of spins or orbitals brings, so the crystal may be unstable against one.", "The values with spin–orbit coupling rest on a further run, with no atom moved. All the others leave it out.", "The hull is built from a list of measured and predicted phases of these elements, in the same method. Most of those were relaxed by a learned potential and then loosely by DFT, which in a few left the potential's cell as it was.", "A label such as Zn1 counts that element's sites, in the structure's order.", "The formation energy is relative to bcc Cs, hcp Zn, rhombohedral Sb and O₂ molecules.", "Our list of phases has no other structure of this formula, so none was compared.", "The gap of an oxide of Zn, Cd, In or tetravalent Sn in r²SCAN is often half the real one."], "values": {"formation_energy_eV_per_atom": -1.655, "energy_above_hull_meV_per_atom": 1, "cohesive_energy_eV_per_atom": 4.07, "band_gap_eV": 2.35, "gap_is_direct": false, "least_direct_gap_eV": 2.56, "density_g_per_cm3": 6.16, "volume_Å3_per_atom": 12.83, "magnetic_order": "none", "formation_energy_with_spin_orbit_eV_per_atom": -1.648, "band_gap_with_spin_orbit_eV": 2.34, "least_direct_gap_with_spin_orbit_eV": 2.54, "dimensions_of_bonding": 3, "is_polar": true, "nearest_neighbours_Å": {"Sb–O": 1.94, "Zn–O": 1.95, "Cs–O": 2.87}, "neighbours": {"Cs": "12 O at 2.87 to 3.24 Å [CsO₁₂ cuboctahedron]", "Zn1": "6 O (3 at 2.06 and 3 at 2.21 Å) [ZnO₆ octahedron, angles 79 to 96°]", "Zn2": "4 O (1 at 1.95, 1 at 1.96 and 2 at 1.97 Å) [ZnO₄ tetrahedron]", "Sb": "6 O at 1.94 to 2.06 Å [SbO₆ octahedron, angles 78 to 102°]", "O1 and O4": "1 Zn at 1.97 to 2.21 Å, 2 Sb at 2.00 to 2.06 Å and 1 Cs at 3.23 to 3.24 Å", "O2 and O3": "1 Sb at 1.94 to 1.96 Å, 2 Zn at 1.95 to 2.06 Å and 1 Cs at 2.87 to 3.09 Å"}, "shortest_distances_of_other_pairs_Å": {"Zn–Sb": 3.08, "Zn–Zn": 3.14, "Sb–Sb": 3.15, "Cs–Zn": 3.43, "Cs–Sb": 3.71}, "lowest_mixture_of_other_formulas": [{"formula": "Zn7Sb2O12", "space_group": "Cmme", "share_of_atoms": 0.56, "formation_energy_eV_per_atom": -1.631}, {"formula": "Cs2Sb4O11", "space_group": "C2/m", "share_of_atoms": 0.397, "formation_energy_eV_per_atom": -1.69}, {"formula": "CsZn4SbO7", "space_group": "P6_3mc", "share_of_atoms": 0.043, "formation_energy_eV_per_atom": -1.672, "structure_is_by_analogy": true}], "energy_above_that_mixture_meV_per_atom": 1}, "structure": {"cell": {"a": 11.005, "c": 7.337}, "sites": [["Cs", "3a", 0, 0, 0.0003], ["Zn", "3a", 0, 0, 0.4889], ["Zn", "9b", 0.1147, 0.3638, 0.8996], ["Sb", "9b", 0.0189, 0.5737, 0.1427], ["O", "9b", 0.0145, 0.6076, 0.6427], ["O", "9b", 0.0546, 0.181, 0.3448], ["O", "9b", 0.1185, 0.3774, 0.6319], ["O", "9b", 0.1792, 0.6977, 0.3105]], "relaxed_in": "r²SCAN", "before_relaxation": {"source": "a guess, made by putting other elements into another crystal's structure, and relaxing or resizing it with learned potentials", "space_group": "R3", "cell": {"a": 11.015, "c": 7.341}, "sites": [["Cs", "3a", 0, 0, 0], ["Zn", "3a", 0, 0, 0.4889], ["Zn", "9b", 0.1148, 0.3636, 0.9004], ["Sb", "9b", 0.0187, 0.5733, 0.1426], ["O", "9b", 0.0148, 0.6078, 0.6431], ["O", "9b", 0.0543, 0.1807, 0.3444], ["O", "9b", 0.1176, 0.3766, 0.6329], ["O", "9b", 0.1796, 0.6976, 0.3103]]}}, "notes_on_the_results": {"notes": ["Through its 6 O, Zn1 shares edges with 3 Sb, and corners with 3 Zn (Zn–O–Zn 123°) and 3 Sb. Through its 4 O, Zn2 shares corners with 3 Zn (Zn–O–Zn 106 to 123°) and 5 Sb. Through its 6 O, Sb shares edges with 1 Zn and 2 Sb, and corners with 6 Zn. That count leaves out Cs.", "The relaxed crystal is itself among the listed phases, one built by analogy with a form of KZn₄Sb₃O₁₂.", "No moments survive from a start with parallel spins.", "The band gap is indirect, from a point near k = (0.22, 0.78, 0.28) to Γ. The least direct gap lies at Γ. Here k is in the reciprocal axes of the conventional cell."]}, "run_times": {"relaxation_and_ground_state": ["The learned potential PET-MAD, first guess at the structure, which DFT may not use (20 atoms): 11 s on 4 vCPUs (AMD EPYC).", "r²SCAN single point, 2 runs (20 atoms): 13 s (3×3×3 k-mesh) and 24 s (32 k-points, spin-polarised) on 4 vCPUs (Intel Xeon).", "r²SCAN single point (20 atoms, 162 k-points): 10 s on 16 vCPUs (AMD EPYC).", "r²SCAN relaxation (20 atoms, 32 k-points, 5 steps): 17 s on 4 vCPUs (Intel Xeon).", "r²SCAN single point with band energies (20 atoms, 32 k-points, bands at 41 k-points): 6 s on 16 vCPUs (AMD EPYC).", "r²SCAN single point with band energies (20 atoms, 32 k-points, bands at 22 k-points): 19 s on 4 vCPUs (Intel Xeon).", "r²SCAN+SOC single point with band energies (20 atoms, 3×3×3 k-mesh, bands at 7 k-points): 10 s on 16 vCPUs (AMD EPYC).", "Together these used 13 vCPU-minutes."]}}